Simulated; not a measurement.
{"formula": "Ti2Ag", "space_group": "I4/mmm", "property": "relaxed structure and ground state", "method": {"name": "r²SCAN+D3", "program": "dft", "in_general": "The crystal is relaxed with density functional theory in a plane-wave PAW code, using r²SCAN+D3, with spin. That is r²SCAN, a meta-GGA functional, with the D3(BJ) correction for dispersion forces. DFT starts from a learned potential's guess (PET-MAD or PET-OMat) where that lies near the starting structure, and from the starting structure too where the guess goes far. A few collinear magnetic orders are tried wherever a moment survives, and the relaxation keeps the starting symmetry unless such an order lowers it. All this is at 0 K, for perfectly ordered crystals, without zero-point energy, spin–orbit coupling or a Hubbard U. D3 adds an attraction between pairs of atoms, whose strength goes by their elements and their numbers of neighbours. It is used with Becke–Johnson damping and without its three-body term. D4 has one, but its pair terms differ too, since they depend on charges and have other fitted numbers. In the binding between layers, chains or molecules, that difference outweighed the triples in about half of 38 crystals that we compared. For some elements the pairs' strength can change abruptly with the number of neighbours, which put steps of up to 75 meV per atom in the energies of their measured crystals as we scaled the cells. Such steps turned up with Cr, Mn, Fe, Co, Ni, Ge, Mo, Tc, Ru, Pd, In, Sn, W, Re, Tl and Pb, though seldom with some of them."}, "values": {"volume_Å3_per_atom": 16.7, "density_g_per_cm3": 6.75, "formation_energy_eV_per_atom": -0.044, "band_gap_eV": 0.0, "magnetic_order": "none"}, "structure": {"cell": {"a": 2.913, "c": 11.811}, "sites": [["Ti", "4e", 0, 0, 0.3286], ["Ag", "2a", 0, 0, 0]], "relaxed_in": "r²SCAN+D3", "starting_structure": "a calculated one from the Materials Project", "before_relaxation": {"space_group": "I4/mmm", "cell": {"a": 2.945, "c": 11.824}, "sites": [["Ti", "4e", 0, 0, 0.3285], ["Ag", "2a", 0, 0, 0]]}}, "notes_on_the_results": {"notes": ["Relaxed Ti₂Ag: space group I4/mmm, 3 atoms in the primitive cell, 16.70 Å³ per atom, 6.75 g/cm³", "Neighbours: Ti has 8 Ti (4 at 2.77 and 4 at 2.91 Å) and 4 Ag at 2.89 Å [cuboctahedron]. Ag has 8 Ti at 2.89 Å and 4 Ag at 2.91 Å [cuboctahedron].", "Formation energy: −0.044 eV per atom, from ω-Ti (space group P6/mmm; r²SCAN+D3 puts this form 22 meV per atom lower than hcp Ti) and fcc Ag (space group Fm-3m).", "Magnetism: no moments. No lower state came from starting with parallel spins.", "Band gap (r²SCAN+D3): none, so it is a metal. The density of states at the Fermi level, averaged over about 0.1 eV, is 0.54 per eV per atom."]}, "run_times": {"this_calculation": ["r²SCAN+D3 single point, 4 runs (3 atoms): from 4 s (576 k-points, light settings) to 6 s (243 k-points, spin-polarised) on 4 vCPUs, summing to 20 s.", "r²SCAN+D3 relaxation (3 atoms, 800 k-points, 7 steps): 9 s on 4 vCPUs (AMD EPYC).", "r²SCAN+D3 relaxation (3 atoms, 4,096 k-points, 7 steps): 19 s on 16 vCPUs (Intel Xeon).", "r²SCAN+D3 single point with band energies (3 atoms, 1,125 k-points, bands at 351 k-points): 10 s on 4 vCPUs (Intel Xeon).", "s-dftd3, D3 dispersion energies at several volumes (3 atoms): 1 s on 4 vCPUs (Intel Xeon).", "Together these used 7.7 vCPU-minutes."]}}